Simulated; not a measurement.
{"formula": "Pb4GaSb3O13", "space_group": "R3m", "property": "Bader charges", "method": {"name": "r²SCAN, with Bader's analysis of the density", "program": "our DFT code", "known_error": "In our tests on over 100 crystals, our DFT code's and VASP's mean charges of an element differed by 0.01 e in the median, and by about 0.3 e at most, in perchlorates, where our DFT code's match a calculation with all the electrons."}, "notes": ["Sites are numbered by element in the order of the structure's list, and are given only where an element's atoms differ by 0.05 e or more.", "A Bader charge is not an oxidation state: in a salt it's usually smaller, and in an alloy it also counts how the atoms share the space.", "Our own script averages the atoms' charges, and gives any maximum of the density on a bond between two like atoms of a non-metal or metalloid to those atoms.", "The values leave out spin–orbit coupling.", "The remaining notes are on the crystal's structure and ground state.", "The gap in r²SCAN is typically 20 to 30% too narrow, by our tests.", "With spin–orbit coupling a gap in r²SCAN is usually too narrow, so it needn't be nearer the real one than the gap without."], "values": {"mean_charges_e": {"Pb": 1.39, "Ga": 2.05, "Sb": 3.09, "O": -1.3}, "charges_of_unlike_sites_e": {"O1": -1.2, "O2": -1.3, "O3": -1.31, "O4": -1.29, "O5": -1.32}, "mean_basin_volumes_Å3": {"Pb": 20.9, "Ga": 7.3, "Sb": 8.9, "O": 13.1}}, "structure": {"cell": {"a": 7.444, "c": 17.982}, "sites": [["Pb", "3a", 0, 0, 0], ["Pb", "9b", 0.1643, 0.8357, 0.8365], ["Ga", "3a", 0, 0, 0.5018], ["Sb", "9b", 0.1662, 0.8338, 0.336], ["O", "3a", 0, 0, 0.1261], ["O", "9b", 0.1306, 0.8694, 0.4415], ["O", "9b", 0.132, 0.868, 0.6928], ["O", "9b", 0.2007, 0.7993, 0.2296], ["O", "9b", 0.203, 0.797, 0.9801]], "relaxed_in": "r²SCAN", "starting_structure": "a calculated one from the Materials Project"}, "ground_state": {"method": "r²SCAN", "program": "our DFT code", "energy_above_hull_meV_per_atom": 0, "magnetic_order": "none"}, "run_times": {"this_property": ["Our DFT code, r²SCAN single point with Bader charges (21 atoms, 5×5×5 k-mesh): 51 s on 4 vCPUs (Intel Xeon)."]}}